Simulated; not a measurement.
{"formula": "Fe2Co2Ni5", "space_group": "C2/m", "property": "orbital make-up of the electronic states", "method": {"name": "r²SCAN, with Löwdin's projections of the states", "program": "our DFT code", "known_error": "In our tests on 61 crystals, our DFT code and VASP agreed within 0.05 eV on a centre and 1 point on a share nine times in ten, but another choice of orbitals often changes a share by 10 to 60% of itself, and typically moves a centre by 0.1 eV, or by 0.3 for an early metal's d and 0.7 for a metal's p."}, "notes": ["Our DFT code projects the states on free atoms' orbitals, made orthogonal by Löwdin's method, and our own script averages over energy, so counts and shares are approximate.", "A shell's centre is the mean energy of the middle 80% of its filled states, over all its element's atoms, and its marks are the means around their 10% and 90% points. Its count includes its share of the bonds, so a formally empty shell has one too.", "Energies are from the Fermi level, and states are counted down to −12 eV. A shell may have gaps between its marks, so its centre is a mean and needn't be a level. Weight in a distant band can pull a mark far out, and the centre too.", "Densities of states are of both spins, and are converged to about 5%, except beside narrow peaks and in dips. Those at the Fermi level are averaged over about 0.1 eV, so beside a steep edge they take in its tail.", "The rest of the states lies in shells that aren't named, such as most elements' outer s, or in no orbital, as between the atoms. Most metals' empty p shells aren't projected on, so their neighbours' counts and shares take in part of that weight.", "The remaining notes are on the crystal's structure and ground state.", "r²SCAN puts the magnetic metals Cr, Fe and Co too low in energy beside many of their compounds, so one that has been made can seem unstable, most of all where that element is among its competing phases.", "r²SCAN can give a metal moments that are too large, or that the real one lacks, and can choose the wrong order."], "values": {"filled_shells": {"Fe 3d": {"electrons_per_atom": 6.6, "centre_eV": -3.37, "lower_mark_eV": -5.3, "upper_mark_eV": -1.2}, "Co 3d": {"electrons_per_atom": 7.8, "centre_eV": -2.81, "lower_mark_eV": -4.9, "upper_mark_eV": -0.8}, "Ni 3d": {"electrons_per_atom": 8.8, "centre_eV": -2.43, "lower_mark_eV": -4.4, "upper_mark_eV": -1.0}}, "states_at_the_fermi_level_per_eV_per_atom": 0.76, "mean_states_per_eV_per_atom_in_ranges_from_the_fermi_level": {"−1.5 to 0 eV": 1.32, "−0.3 to 0 eV": 0.73, "0 to 0.3 eV": 0.77, "0 to 1.5 eV": 0.9}, "shares_at_the_fermi_level_percent": {"Ni 3d": 45, "Co 3d": 27, "Fe 3d": 15, "the rest": 13}, "states_at_the_fermi_level_per_eV_per_atom_of_its_element": {"Fe 3d": 0.52, "Co 3d": 0.92, "Ni 3d": 0.62}}, "structure": {"cell": {"a": 10.535, "b": 3.466, "c": 5.682, "beta": 109.09}, "sites": [["Fe", "4i", 0.4403, 0, 0.6695], ["Co", "4i", 0.224, 0, 0.3236], ["Ni", "2a", 0, 0, 0], ["Ni", "4i", 0.1106, 0, 0.6691], ["Ni", "4i", 0.3326, 0, 0.9985]], "relaxed_in": "r²SCAN", "starting_structure": "a calculated one from the Alexandria database"}, "ground_state": {"method": "r²SCAN", "program": "our DFT code", "energy_above_hull_meV_per_atom": 67, "magnetic_order": "ferromagnetic"}, "notes_on_the_results": {"notes": ["Within 1.5 eV of the Fermi level the density of states, per eV and atom and averaged over about 0.1 eV, is highest (3.11) at −1.40 eV. Within 1.5 eV of the Fermi level it is lowest (0.72) at −0.20 eV."]}, "run_times": {"this_property": ["Our DFT code, r²SCAN single point with density of states (9 atoms, 847 k-points, 4,800-point k-mesh for the density of states, spin-polarised): 4.8 min on 16 vCPUs (Intel Xeon)."]}}